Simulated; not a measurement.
{"formula": "NiV2O6", "space_group": "C2/c", "property": "Bader charges", "method": {"name": "r²SCAN+U (U = 2.4 eV on Ni and 1 eV on V), with Bader's analysis of the density", "program": "our DFT code", "known_error": "In our tests on over 100 crystals, our DFT code's and VASP's mean charges of an element differed by 0.01 e in the median, and by about 0.3 e at most, in perchlorates, where our DFT code's match a calculation with all the electrons."}, "notes": ["Sites are numbered by element in the order of the structure's list, and are given only where an element's atoms differ by 0.05 e or more.", "A Bader charge is not an oxidation state: in a salt it's usually smaller, and in an alloy it also counts how the atoms share the space.", "Our own script averages the atoms' charges, and gives any maximum of the density on a bond between two like atoms of a non-metal or metalloid to those atoms.", "The remaining notes are on the crystal's structure and ground state.", "In our tests on oxides of divalent Mn or Ni, the gap in r²SCAN with a U was mostly too narrow, by up to 1.8 eV.", "r²SCAN+U can choose the wrong magnetic order, or give one to a crystal that really has none."], "caution": "The crystal's structure or ground state is in some doubt; see the notes after the results.", "structure": {"cell": {"a": 9.902, "b": 8.893, "c": 5.742, "beta": 110.99}, "sites": [["Ni", "4e", 0, 0.0833, 0.25], ["V", "8f", 0.2039, 0.4078, 0.2427], ["O", "8f", 0.1138, 0.0809, 0.6392], ["O", "8f", 0.1386, 0.4896, 0.9436], ["O", "8f", 0.1466, 0.2331, 0.2248]], "relaxed_in": "r²SCAN+U (U = 2.4 eV on Ni and 1 eV on V)", "starting_structure": "a calculated one from the Materials Project"}, "values": {"mean_charges_e": {"Ni": 1.44, "V": 2.32, "O": -1.01}, "charges_of_unlike_sites_e": {"O1": -1.03, "O2": -1.04, "O3": -0.97}, "mean_basin_volumes_Å3": {"Ni": 8.9, "V": 7.4, "O": 15.5}}, "ground_state": {"method": "r²SCAN+U", "program": "our DFT code", "energy_above_hull_meV_per_atom": 0, "magnetic_order": "ferromagnetic", "kind_of_order_is_decided_in_this_method": false}, "notes_on_the_results": {"notes": ["The remaining notes are on the crystal's structure and ground state.", "The magnetic order is undecided, since the lowest states are too close to rank with confidence.", "The gap depends on the order: in r²SCAN+U and on the same k-points, another state, with opposed spins and no net moment, has a gap that is 0.08 eV wider."]}, "run_times": {"this_property": ["Our DFT code, r²SCAN+U single point with Bader charges (18 atoms, 256 k-points, spin-polarised): 33 s on 16 vCPUs (AMD EPYC)."]}}